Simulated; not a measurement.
{"formula": "ZrRhAs", "space_group": "F-43m", "property": "phonon spectrum", "method": {"name": "harmonic phonons by finite displacements in r²SCAN", "program": "The DFT code for the forces and phonopy 4.13 for the interpolation, with our own scripts for the force constants and sums", "known_error": "In our tests of r²SCAN on insulators without moments, the highest optical frequency at Γ, without any longitudinal shift, was typically 1.3% from the measured one (91 crystals) and the entropy at 298 K 1.2% (62), with nine in ten within about 6 and 4%, but one soft polar mode was 30% too low."}, "notes": ["The force constants are from frozen waves at 8 distinct wavevectors, on a superlattice that is at least 17 Å across.", "The LO–TO splitting is from Born charges and ε∞ found by perturbation theory with r²SCAN.", "The optical frequencies at Γ are without the shift of the longitudinal modes.", "The sums over the modes are given whether or not the crystal survives to each temperature, and leave out anharmonicity and thermal expansion.", "An instability between the calculated wavevectors could be missed, as could a weak one to a uniform strain.", "The Debye temperature is that of a Debye spectrum with the same mean frequency, and can lie far from the usual one, which rests on the sound waves.", "The dispersion's lines are in the reciprocal axes of the conventional cell, and run from Γ up to the wave that doubles the primitive cell. A point with * is interpolated, which is least sure for the lowest branches, and can make a real mode imaginary. At ζ = 0 the longitudinal modes have their shift for that direction.", "The remaining notes are on the crystal's structure and ground state.", "The gap in r²SCAN is typically 20 to 30% too narrow, by our tests."], "caution": "The crystal's structure or ground state is in some doubt; see the notes after the results.", "values": {"has_imaginary_modes": false, "highest_frequency_cm-1": 259, "optical_frequencies_at_gamma_cm-1": [192, 192, 192, 222, 222, 222], "highest_longitudinal_frequency_at_gamma_cm-1": 259, "frequencies_at_zone_boundary_cm-1": {"L": [102, 102, 181, 181, 181, 197, 217, 217, 233], "X": [138, 138, 148, 153, 153, 203, 231, 231, 240]}, "dispersion_cm-1": {"(ζ, 0, 0)": {"ζ = 0": [0, 0, 0, 192, 192, 194, 222, 222, 259], "ζ = 1/4*": [41, 41, 72, 190, 191, 191, 224, 224, 259], "ζ = 1/2": [80, 80, 134, 176, 186, 186, 226, 226, 255], "ζ = 3/4*": [114, 114, 156, 172, 172, 183, 229, 229, 247], "ζ = 1": [138, 138, 148, 153, 153, 203, 231, 231, 240]}, "(ζ, ζ, 0)": {"ζ = 0": [0, 0, 0, 192, 192, 194, 222, 222, 259], "ζ = 1/4*": [48, 58, 103, 186, 192, 195, 219, 224, 257], "ζ = 1/2": [95, 114, 164, 167, 181, 201, 217, 219, 246], "ζ = 3/4*": [127, 145, 152, 158, 163, 197, 225, 226, 243], "ζ = 1": [138, 138, 148, 153, 153, 203, 231, 231, 240]}, "(ζ, ζ, ζ)": {"ζ = 0": [0, 0, 0, 192, 192, 194, 222, 222, 259], "ζ = 1/8*": [32, 32, 67, 192, 192, 193, 222, 222, 259], "ζ = 1/4": [63, 63, 125, 191, 191, 191, 220, 220, 256], "ζ = 3/8*": [90, 90, 168, 185, 185, 190, 218, 218, 245], "ζ = 1/2": [102, 102, 181, 181, 181, 197, 217, 217, 233]}}, "density_of_states": {"bin_width_cm-1": 20, "percent_of_modes": [0, 0, 1, 2, 4, 8, 7, 9, 18, 15, 11, 14, 10]}, "mean_frequency_cm-1": 177, "mean_frequency_by_element_cm-1": {"Zr": 188, "Rh": 165, "As": 178}, "debye_temperature_of_the_mean_frequency_K": 340, "widest_gap_cm-1": 0, "zero_point_energy_meV_per_atom": 33.0, "vibrational_free_energy_meV_per_atom": {"50 K": 33, "100 K": 30, "200 K": 14, "298 K": -13, "600 K": -139, "1000 K": -365}, "vibrational_entropy_J_per_K_mol_atoms": {"50 K": 2.0, "100 K": 8.9, "200 K": 21.9, "298 K": 30.9, "600 K": 47.7, "1000 K": 60.3}, "isochoric_heat_capacity_J_per_K_mol_atoms": {"50 K": 5.2, "100 K": 14.9, "200 K": 21.7, "298 K": 23.4, "600 K": 24.5, "1000 K": 24.8}, "isochoric_specific_heat_at_298_K_J_per_g_K": 0.261, "mean_on_site_force_constant_N_per_m": {"Zr": 206, "Rh": 182, "As": 147}, "rms_displacement_along_one_axis_at_298_K_Å": {"Zr": 0.063, "Rh": 0.067, "As": 0.068}, "rms_displacement_along_one_axis_at_0_K_Å": {"Zr": 0.034, "Rh": 0.034, "As": 0.037}}, "structure": {"cell": {"a": 6.072}, "sites": [["Zr", "4a", 0, 0, 0], ["Rh", "4c", 0.25, 0.25, 0.25], ["As", "4b", 0.5, 0.5, 0.5]], "relaxed_in": "r²SCAN", "starting_structure": "a calculated one, made by putting other elements into a structure from the Materials Project or the Crystallography Open Database and relaxing it with the learned potential PET-OMat"}, "ground_state": {"method": "r²SCAN", "program": "dft", "energy_above_hull_meV_per_atom": 9, "magnetic_order": "none"}, "notes_on_the_results": {"notes": ["The zone's boundary is listed only where a wave doubles the cell. The softest mode there has 56% of its kinetic energy on Rh, 29% on Zr and 14% on As, and moves the atoms mostly across the wavevector. Rh moves furthest.", "The spectrum has no gap wider than 6 cm⁻¹.", "The remaining notes are on the crystal's structure and ground state.", "The crystal lies 9 meV per atom above another structure of this formula, one built by analogy with a form of ZrRhP, in space group Pnma."]}, "run_times": {"this_property": ["r²SCAN single point, 8 runs: from 6 s (3 atoms, 8×8×8 k-mesh) to 22 s (6 atoms, 256 k-points) on 4 vCPUs (AMD EPYC), summing to 2.2 min.", "r²SCAN single point, 16 runs (12 atoms, 128 k-points): 8 to 16 s each on 16 vCPUs (AMD EPYC), summing to 3.3 min.", "r²SCAN DFPT permittivity and Born charges with their ground state (3 atoms, 7×7×7 k-mesh, further k-points of its own for the field's response): 7 s on 4 vCPUs (AMD EPYC 9R45).", "phonopy, phonon spectrum and thermal properties from given force constants (3 atoms): 2 s on 4 vCPUs (AMD EPYC).", "phonopy, phonon density of states from given force constants (3 atoms): 2 s on 4 vCPUs (AMD EPYC).", "phonopy, phonon dispersion from given force constants (3 atoms): 2 s on 4 vCPUs (AMD EPYC).", "Together these used 63 vCPU-minutes."]}}